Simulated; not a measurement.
{"formula": "YMgO", "space_group": "Cmce", "property": "relaxed structure and formation energy", "method": {"name": "r²SCAN", "program": "dft", "known_error": "On oxides and halides in our tests, it missed measured formation enthalpies by 0.07 eV per atom and volumes by 1% on average. Its competing phases and elements may have used any of our builds. Put on one zero, their energies agreed within 0.13 meV per atom in nine of ten, but about one magnetic run in fifty ended in another state."}, "notes": ["A learned potential took the relaxation's first steps, and DFT finished it. No distortion of lower symmetry was looked for, except any that an order of spins or orbitals brings, so the crystal may be unstable against one.", "The hull is built from a list of measured and predicted phases of these elements, in the same method. Most of those were relaxed by a learned potential and then loosely by DFT, which in a few left the potential's cell as it was.", "In our tests the cohesive energies of 22 transition metals missed by 0.4 eV per atom on average, and a compound carries its elements' errors in proportion.", "The formation energy is relative to hcp Y (ferromagnetic in r²SCAN, unlike the real metal; the moments lower that metal by about 40 meV per Y atom), hcp Mg and O₂ molecules.", "Our list of phases has no other structure of this formula, so none was compared."], "caution": "Some of these results are doubtful; see the notes after them.", "values": {"formation_energy_eV_per_atom": -2.128, "energy_above_hull_meV_per_atom": 66, "cohesive_energy_eV_per_atom": 5.02, "band_gap_eV": 0.0, "states_at_fermi_level_per_eV_per_atom": 0.17, "unenhanced_sommerfeld_coefficient_mJ_per_K2_per_mol_of_atoms": 0.4, "density_g_per_cm3": 3.41, "volume_Å3_per_atom": 21.0, "magnetic_order": "none", "dimensions_of_bonding": 3, "is_polar": false, "nearest_neighbours_Å": {"Y–O": 2.24, "Mg–Mg": 2.86}, "neighbours": {"Y": "4 O (2 at 2.24 and 2 at 2.25 Å), 4 Y at 3.49 Å and 4 Mg (2 at 3.57 and 2 at 3.61 Å)", "Mg": "5 Mg (1 at 2.86, 2 at 2.92 and 2 at 2.94 Å) and 4 Y (2 at 3.57 and 2 at 3.61 Å)", "O": "4 Y (2 at 2.24 and 2 at 2.25 Å) [OY₄ tetrahedron, angles 102 to 125°]"}, "lowest_mixture_of_other_formulas": [{"formula": "Y2O3", "space_group": "Ia-3", "share_of_atoms": 0.556, "formation_energy_eV_per_atom": -3.871, "structure_is_from": "the Materials Project"}, {"formula": "YMg3", "space_group": "Fm-3m", "share_of_atoms": 0.444, "formation_energy_eV_per_atom": -0.097, "structure_is_from": "the Materials Project"}], "energy_above_that_mixture_meV_per_atom": 66}, "structure": {"cell": {"a": 15.836, "b": 5.633, "c": 5.65}, "sites": [["Y", "8d", 0.185, 0, 0], ["Mg", "8f", 0, 0.1838, 0.3257], ["O", "8e", 0.25, 0.2496, 0.25]], "relaxed_in": "r²SCAN", "before_relaxation": {"source": "a calculated one from the Alexandria database", "space_group": "Cmce", "cell": {"a": 15.853, "b": 5.682, "c": 5.688}, "sites": [["Y", "8d", 0.1846, 0, 0], ["Mg", "8f", 0, 0.1827, 0.3232], ["O", "8e", 0.25, 0.2496, 0.25]]}}, "notes_on_the_results": {"notes": ["The states at the Fermi level are averaged over about 0.1 eV. Its bands overlap so little that this average may be what gives it most of them, so they and the Sommerfeld coefficient are only rough.", "Through its 4 O, Y shares edges with 4 Y, and corners with 4 Y (Y–O–Y 125°). That count leaves out Mg.", "No lower state came from starting with parallel spins.", "It has no gap, as the valence and conduction bands overlap, by at least 0.15 eV.", "Its bands, in r²SCAN, touch or overlap only slightly, and that functional can close a real gap."]}, "run_times": {"relaxation_and_ground_state": ["The learned potential PET-MAD, first guess at the structure, which DFT may not use (12 atoms): 17 s on 4 vCPUs (AMD EPYC).", "r²SCAN single point, 5 runs (12 atoms): from 5 s (160 k-points, light settings) to 24 s (420 k-points) on 4 vCPUs, summing to 69 s.", "r²SCAN relaxation, 2 runs (12 atoms): 24 s (160 k-points, 6 steps) and 43 s (420 k-points, 4 steps) on 4 vCPUs (Intel Xeon Platinum 8488C).", "r²SCAN single point with band energies, 3 runs (12 atoms, 200 k-points): from 11 s (bands at 45 k-points) to 23 s (bands at 168 k-points) on 4 vCPUs, summing to 51 s.", "r²SCAN single point with band energies (12 atoms, 200 k-points, bands at 534 k-points): 3 s on one H100 GPU.", "Together these used 14 vCPU-minutes and 3 s of an H100."]}}